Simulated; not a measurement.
{"formula": "NaNiF3", "space_group": "Cmcm", "property": "band gap", "method": {"name": "HSE06, without phonons or spin–orbit coupling", "program": "dft", "known_error": "In our tests on 44 magnetic insulators of 3d metals, HSE06 missed the measured gap, mostly an edge of absorption, by 0.7 eV on average, and was usually too wide."}, "notes": ["HSE06's band edges were sought on its k-mesh, at points where the ground state's bands lie at or near their edges, and where its own levels pointed to a narrower gap. So a place that symmetry doesn't fix is usually taken from those bands, and is only rough.", "Excitations within a partly filled d shell can absorb light far below this gap.", "Coordinates of k are in the reciprocal axes of the conventional cell.", "The remaining notes are on the crystal's structure and ground state.", "The measured crystal that matches it was made under high pressure, and may be only metastable at normal pressure.", "A real form can lie above another if it is made at high pressure or temperature. DFT can also misrank two forms, as r²SCAN puts rutile above anatase, and hcp Co above bcc.", "r²SCAN+U can choose the wrong magnetic order, or give one to a crystal that really has none."], "values": {"band_gap_eV": 6.3, "gap_type": "indirect", "valence_top_at": "Γ", "conduction_bottom_at": "near k = (0.29, 1, 0.11)", "least_direct_gap_eV": 6.35, "least_direct_gap_at": "Γ", "sizes_of_the_largest_moments_within_atomic_spheres_μB": {"Ni": 1.75}}, "measured": ["Measured on NaNiF3 (orthorhombic, Pnma): ordered moment 2 μB (for Ni, 4.2 K).", "Measured on NaNiF3 (perovskite, Pnma): ordered moment 2.2 μB (for Ni, neutron diffraction)."], "structure": {"cell": {"a": 3.007, "b": 9.968, "c": 7.353}, "sites": [["Na", "4c", 0, 0.2534, 0.25], ["Ni", "4a", 0, 0, 0], ["F", "4c", 0, 0.9233, 0.25], ["F", "8f", 0, 0.3707, 0.5586]], "relaxed_in": "r²SCAN+U (U = 2.4 eV on Ni)", "starting_structure": "a measured one from the Crystallography Open Database"}, "ground_state": {"method": "r²SCAN+U", "program": "dft", "energy_above_hull_meV_per_atom": 14, "band_gap_eV": 5.15, "magnetic_order": "antiferromagnetic"}, "notes_on_the_results": {"notes": ["The remaining notes are on the crystal's structure and ground state.", "The crystal lies 14 meV per atom above another structure of this formula, a measured one (COD 1546377) in space group Pnma."]}, "run_times": {"this_property": ["HSE06 single point with band energies (10 atoms, 48 k-points, bands at 4 k-points, spin-polarised): 24 s on 16 vCPUs (AMD EPYC)."]}}